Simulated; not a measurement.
{"formula": "Rb3BiSe3", "space_group": "P2_13", "property": "surface energy and band edges", "of": {"face": "(1 1 0)", "termination": "Se, with Rb at 0.57 Å beneath it as cut"}, "method": {"name": "r²SCAN+rVV10 on a slab, with HSE06 for the band edges that are marked so", "program": "dft", "known_error": "In our tests on ten faces, ionisation energies were on average 0.4 eV off in HSE06 and 0.8 in r²SCAN, and up to 1.1 and 1.7 too low (MgO), and seven faces' affinities 0.3 and 0.4 eV off on average, and up to 0.9 and 1.2; the surface energy is untested."}, "notes": ["The band edges are the crystal's own, and leave out the face's states in the gap.", "The cut breaks 11.1 Rb–Se (3.37 to 3.65 Å) bonds per nm², for the two new faces together.", "The slab is bare and stoichiometric. A learned potential (PET-OMat) chose its cut and starting positions, from which r²SCAN+rVV10 relaxed it, with its middle held. A reconstruction may have been missed.", "The remaining notes are on the crystal's structure and ground state.", "Without spin–orbit coupling, the gap in r²SCAN+rVV10 of a compound of Pb, Bi or Po can be far wider than the real one, as it is in PbTe and Bi₂Te₃.", "With spin–orbit coupling a gap in r²SCAN+rVV10 is usually too narrow, so it needn't be nearer the real one than the gap without."], "caution": "The crystal's structure or ground state is in some doubt; see the notes after the results.", "values": {"surface_energy_J_per_m2": 0.3, "ionisation_energy_eV": 5.03, "electron_affinity_eV": 2.63, "ionisation_energy_hse06_eV": 5.32, "electron_affinity_hse06_eV": 2.43, "gap_at_face_eV": 1.91, "filled_surface_states_above_valence_top_eV": 0.49, "tensile_surface_stress_averaged_over_directions_N_per_m": -0.1, "outer_atoms_move_out_from_slab_middle_A": {"Se": -0.11}}, "structure": {"cell": {"a": 10.08}, "sites": [["Rb", "4a", 0.07, 0.07, 0.07], ["Rb", "4a", 0.3141, 0.3141, 0.3141], ["Rb", "4a", 0.8239, 0.8239, 0.8239], ["Bi", "4a", 0.5343, 0.5343, 0.5343], ["Se", "12b", 0.0015, 0.2177, 0.3893]], "relaxed_in": "r²SCAN+rVV10", "starting_structure": "a calculated one from the Materials Project", "slab": {"atoms": 84, "thickness_A": 21.4, "surface_cell": {"a": 10.08, "b": 14.26, "gamma": 90.0}}}, "ground_state": {"method": "r²SCAN+rVV10", "program": "dft", "energy_above_hull_meV_per_atom": 0, "magnetic_order": "none"}, "notes_on_the_results": {"notes": ["The values leave out spin–orbit coupling, which takes the crystal's gap from 2.40 to 2.07 eV, and can move both band edges.", "The remaining notes are on the crystal's structure and ground state.", "The ground state's band edges weren't searched for again with spin–orbit coupling, so its gap with that may be too wide."]}, "run_times": {"this_property": ["The learned potential PET-OMat, first guess at the structure, which DFT may not use (28 atoms): 9 s on 4 vCPUs (AMD EPYC).", "The learned potential PET-OMat, screening and relaxations of candidate slabs, 3 runs (at most 128 atoms): from 71 s (1 face) to 7.0 min (8 faces) on 16 vCPUs, summing to 10 min.", "r²SCAN+rVV10 relaxation in a fixed cell, 8 runs (cell with vacuum): from 44 s (56 atoms, 4 k-points, 6 steps) to 6.8 min (140 atoms, 2 k-points, 6 steps) on 16 vCPUs, summing to 25 min.", "r²SCAN+rVV10 single point, 11 runs (cell with vacuum): from 20 s (56 atoms, 4 k-points) to 1.9 min (84 atoms, 4 k-points) on 16 vCPUs, summing to 11 min.", "r²SCAN+rVV10 single point, 3 runs (28 atoms): from 41 s to 77 s (both of those: 12 k-points) on 4 vCPUs (Intel Xeon), summing to 2.7 min.", "r²SCAN+rVV10 single point with band energies, 5 runs: from 8 s (28 atoms, 3×3×3 k-mesh, bands at 1 k-point) to 5.9 min (140 atoms, 2 k-points, bands at 9 k-points, cell with vacuum) on 16 vCPUs (AMD EPYC), summing to 16 min.", "r²SCAN+rVV10 single point with band energies (28 atoms, 2×2×2 k-mesh, bands at 1 k-point): 37 s on 4 vCPUs (Intel Xeon).", "HSE06 single point with band energies (28 atoms, 2×2×2 k-mesh, bands at 3 k-points): 43 s on 32 vCPUs (AMD EPYC).", "HSE06 single point, 3 runs (cell with vacuum): from 2.0 min (56 atoms, 4 k-points) to 4.1 min (84 atoms, 2 k-points) on 16 vCPUs, summing to 9.7 min.", "Together these used 20 vCPU-hours.", "These runs were for 4 cuts of its faces together."]}}